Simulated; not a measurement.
{"formula": "La2RhPt7Ge", "space_group": "Amm2", "property": "relaxed structure and formation energy", "method": {"name": "r²SCAN", "program": "our DFT code", "known_error": "On alloys and other crystals with few anions or none in our tests, it missed measured formation enthalpies by 0.05 eV per atom and volumes by 1.5% on average. Its competing phases and elements may have used any of our builds. Put on one zero, their energies agreed within 0.13 meV per atom in nine of ten, but about one magnetic run in fifty ended in another state."}, "notes": ["A learned potential took the relaxation's first steps, and DFT finished it. No distortion of lower symmetry was looked for, except any that an order of spins or orbitals brings, so the crystal may be unstable against one.", "The values with spin–orbit coupling rest on a further run, with no atom moved. All the others leave it out. In our tests on six compounds, our DFT code and VASP differed by 0.01 eV per atom on average in the coupling's effect on the formation energy.", "The hull is built from a list of measured and predicted phases of these elements, in the same method. Most of those were relaxed by a learned potential and then loosely by DFT, which in a few left the potential's cell as it was.", "In our tests the cohesive energies of 22 transition metals missed by 0.4 eV per atom on average, and a compound carries its elements' errors in proportion.", "The states at the Fermi level are averaged over about 0.1 eV.", "A label such as Pt1 counts that element's sites, in the structure's order.", "The formation energy is relative to double hcp La, fcc Rh, fcc Pt and diamond Ge.", "Our list of phases has no other structure of this formula, so none was compared."], "values": {"formation_energy_eV_per_atom": -0.908, "energy_above_hull_meV_per_atom": 8, "cohesive_energy_eV_per_atom": 6.09, "band_gap_eV": 0.0, "states_at_fermi_level_per_eV_per_atom": 0.43, "unenhanced_sommerfeld_coefficient_mJ_per_K2_per_mol_of_atoms": 1.02, "density_g_per_cm3": 14.52, "volume_Å3_per_atom": 18.91, "magnetic_order": "none", "formation_energy_with_spin_orbit_eV_per_atom": -0.881, "band_gap_with_spin_orbit_eV": 0.0, "states_at_fermi_level_with_spin_orbit_per_eV_per_atom": 0.46, "dimensions_of_bonding": 3, "is_polar": true, "nearest_neighbours_Å": {"Pt–Ge": 2.35, "Rh–Ge": 2.49, "Pt–Pt": 2.66, "La–Pt": 3.07}, "neighbours": {"La": "13 Pt at 3.07 to 3.49 Å, 2 Ge at 3.38 Å and 2 Rh at 3.48 and 3.50 Å", "Rh": "2 Ge at 2.49 Å (119° apart), 6 Pt (2 at 2.82 and 4 at 2.94 Å) and 4 La (2 at 3.48 and 2 at 3.50 Å)", "Pt1": "1 Ge at 2.35 Å, 2 Pt at 2.72 Å, 2 Rh at 2.82 Å and 4 La at 3.17 Å [1 more Ge at 3.11 Å]", "Pt2": "8 Pt (6 at 2.66 to 2.68 and 2 at 3.22 Å) and 3 La (1 at 3.07, 1 at 3.10 and 1 at 3.13 Å)", "Pt3": "1 Ge at 2.39 Å, 5 Pt at 2.66 to 2.79 Å, 2 Rh at 2.94 Å and 4 La (2 at 3.45 and 2 at 3.49 Å)", "Pt4": "8 Pt at 2.67 to 2.79 Å and 4 La (2 at 3.40 and 2 at 3.43 Å) [icosahedron]", "Ge": "3 Pt (1 at 2.35 and 2 at 2.39 Å), 2 Rh at 2.49 Å and 4 La at 3.38 Å [1 more Pt at 3.11 Å]"}, "lowest_mixture_of_other_formulas": [{"formula": "La2Pt8Ge", "space_group": "Amm2", "share_of_atoms": 0.385, "formation_energy_eV_per_atom": -0.949, "structure_is_from": "OQMD"}, {"formula": "La2Pt7", "space_group": "R-3m", "share_of_atoms": 0.378, "formation_energy_eV_per_atom": -0.962, "structure_is_by_analogy": true}, {"formula": "LaRh6Ge4", "space_group": "P-6m2", "share_of_atoms": 0.154, "formation_energy_eV_per_atom": -0.785, "structure_is_from": "the Materials Project"}, {"formula": "La2RhPt9", "space_group": "Immm", "share_of_atoms": 0.084, "formation_energy_eV_per_atom": -0.799, "structure_is_from": "our own calculations"}], "energy_above_that_mixture_meV_per_atom": 8}, "structure": {"cell": {"a": 4.28, "b": 17.793, "c": 5.462}, "sites": [["La", "4d", 0, 0.1219, 0], ["Rh", "2a", 0, 0, 0.4983], ["Pt", "2b", 0.5, 0, 0.1609], ["Pt", "4d", 0, 0.2022, 0.4969], ["Pt", "4e", 0.5, 0.1136, 0.4954], ["Pt", "4e", 0.5, 0.2503, 0.7442], ["Ge", "2b", 0.5, 0, 0.7304]], "relaxed_in": "r²SCAN", "before_relaxation": {"source": "a calculated one, made by putting other elements into a structure from the Materials Project or the Crystallography Open Database and relaxing it with the learned potential PET-OMat", "space_group": "Amm2", "cell": {"a": 4.298, "b": 17.886, "c": 5.503}, "sites": [["La", "4d", 0, 0.1219, 0], ["Rh", "2a", 0, 0, 0.4981], ["Pt", "2b", 0.5, 0, 0.1615], ["Pt", "4d", 0, 0.202, 0.4959], ["Pt", "4e", 0.5, 0.1136, 0.4922], ["Pt", "4e", 0.5, 0.2497, 0.7452], ["Ge", "2b", 0.5, 0, 0.732]]}}, "notes_on_the_results": {"notes": ["No lower state came from starting with parallel or opposed spins."]}, "run_times": {"relaxation_and_ground_state": ["The learned potential PET-MAD, first guess at the structure, which DFT may not use (11 atoms): 14 s on 4 vCPUs (AMD EPYC).", "Our DFT code, r²SCAN single point, 8 runs (11 atoms): from 17 s (192 k-points, light settings) to 45 s (432 k-points) on 4 vCPUs (AMD EPYC), summing to 3.6 min.", "Our DFT code, r²SCAN single point, 4 runs (22 atoms, spin-polarised, light settings): from 31 s (84 k-points) to 56 s (96 k-points) on 16 vCPUs (AMD EPYC), summing to 2.5 min.", "Our DFT code, r²SCAN relaxation (11 atoms, 224 k-points, 5 steps): 18 s on 16 vCPUs (AMD EPYC).", "Our DFT code, r²SCAN single point with band energies (11 atoms, 240 k-points, bands at 182 k-points): 20 s on 16 vCPUs (AMD EPYC).", "Our DFT code, r²SCAN single point with density of states (11 atoms, 96 k-points, 768-point k-mesh for the density of states): 11 s on 16 vCPUs (AMD EPYC).", "Our DFT code, r²SCAN+SOC single point with density of states (11 atoms, 96 k-points, 768-point k-mesh for the density of states): 59 s on 16 vCPUs (AMD EPYC).", "Together these used 85 vCPU-minutes."]}}